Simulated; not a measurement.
{"series": "Added H atoms in amorphous In–Sn oxide (In:Sn = 1:1)", "what_changes": "the site", "about": "These values are gathered from the members' own records, and the series may have further members that aren't given here. A pair of members is compared in the methods that have both. The methods disagree on it if two put it in opposite orders, each by more than any stated margin, and it's otherwise too close to tell if one is within that margin. Signs are counted likewise. A percentage is null where the mean size is within the margin. Agreement between methods doesn't show that they're right.", "quantities": [{"quantity": "the level (+1/−1) from the conduction edge, in eV", "methods_and_checks": ["Plane-wave PAW DFT, in periodic amorphous cells of 52 to 72 metal atoms that a learned potential quenched and r²SCAN relaxed. r²SCAN found the structures, and the hybrids are single points there. DD-PBE0 has 1/ε∞ of exact exchange, and HISS is a double range-separated hybrid. \"HSE06, relaxed\" is no single point, but has each structure converged again in HSE06. At each charge DFT relaxed starting structures about the site, and for a full shell that stayed there a learned potential proposed more. The lowest form at the site was taken, which needn't be the lowest in the cell. Where hops were searched, it then settled, step by step, into any lower minimum that it reaches with its electrons kept, either over less than 0.2 eV or, if that minimum is no hop away, by a way no higher than its lowest hop. Values are for the settled form unless they say otherwise. H was searched throughout one sphere, of radius 3.5 Å about an O, so its forms lie at different places. At +1 it's a hydroxyl. At −1 it was searched as H⁻ on metal, and separately as a hydroxyl beside two electrons that metals trap within 4.2 Å of the H, and a level takes the lower of those in each method unless it says otherwise. That second search mostly began by drawing two metals together as the O between them made way, or by making room for a lone pair on any Sn, Sb or Ge. It had no learned potential, hops or settling, so how fast its form arises is unknown, and charge 0 wasn't started from it. A formation energy has the Fermi level at the conduction edge, counts O from ½O₂ and H from ½H₂ at rest, and has Kumagai and Oba's correction for a charge's images. A level (q/q′) is the Fermi level at which those charges tie. Levels are counted from the same method's conduction edge in the perfect cell, with its atoms at rest, so a negative one is in the gap and a positive one in the band. A site that has no such form, as one that traps nothing, has no value. A random sample of defects was repeated, across some tens of amorphous oxides of In or Sn with various other cations. From each method's conduction edge, 136 levels lay on average 0.53 eV higher in r²SCAN than in the RPA with G₀W₀'s edge, and 0.38 higher in HSE06 (20 and 14% of G₀W₀'s gap). DD-PBE0's and HISS's differed from the RPA's by 2 and 4% of it (root mean squares), though their gaps are 19 and 23% wider. None of those was a one-electron level, or that of a hydroxyl's own search. Shallow forms may ionise in a larger cell. Nothing that this method gives for defects in this film has been checked against measurements. Against six measured amorphous oxides with Sn or Mg, HSE06's gaps were on average 31% too narrow, and HISS's and DD-PBE0's 12 and 15% off (root mean squares). What follows is of the same method in oxides of In, Ga and Zn alone. We found no measured thermodynamic level or formation energy of this defect in an amorphous film, so those and their trends with composition are unchecked. r²SCAN and HSE06 make H a shallow donor in crystalline ZnO, In₂O₃ and β-Ga₂O₃, as H or muonium is observed to be, while DD-PBE0 and HISS put its (+1/−1) level 0.3 eV under β-Ga₂O₃'s conduction edge. In dense amorphous InGaZnO₄ each method makes the lowest H⁺ stabler than the lowest H⁻ up to the conduction edge, in all eight cells, and in HSE06 no neutral atom was stable at any of 58 sites, as measured carriers and muons imply. A hydroxyl beside two trapped electrons, which was searched after that check, is stabler than the cell's lowest H⁺ at the edge in one of them in DD-PBE0 and HISS, and in none in r²SCAN or HSE06. With no bar set, H⁻'s filled level there (at the 50 or so sites where it stood out from the valence band) was on average 27% shallower in HSE06 than a measured state that grows with H but may be OH's, and 3 to 6% deeper in HISS and DD-PBE0. Five of hydrogen's harmonic wavenumbers in crystalline ZnO and In₂O₃ were 5.3% from measured ones in r²SCAN (root mean square, with the stretches' anharmonicity taken out), which just misses our bar of 5%. HSE06's gap of amorphous InGaZnO₄ is 21% under measured ones, and DD-PBE0's and HISS's are 8 to 9% over."], "members": [{"member": "cell 1, site 136", "note": "Its trapped form is shallow in r²SCAN.", "r²SCAN": 1.07, "HSE06": 0.98, "DD-PBE0": 0.67, "HISS": 0.76, "HSE06, relaxed": 0.91}, {"member": "cell 1, site 144", "note": "Its trapped form is shallow in r²SCAN.", "r²SCAN": 1.2, "HSE06": 1.13, "DD-PBE0": 0.82, "HISS": 0.91, "HSE06, relaxed": 1.07}, {"member": "cell 2, site 64", "note": "Its trapped form is shallow in r²SCAN.", "r²SCAN": 1.31, "HSE06": 0.99, "DD-PBE0": 0.68, "HISS": 0.51, "HSE06, relaxed": 0.95}, {"member": "cell 2, site 89", "r²SCAN": 0.92, "HSE06": 0.84, "DD-PBE0": 0.53, "HISS": 0.57, "HSE06, relaxed": 0.79}, {"member": "cell 3, site 122", "note": "Its trapped form is shallow in r²SCAN.", "r²SCAN": 1.27, "HSE06": 1.11, "DD-PBE0": 0.8, "HISS": 0.8, "HSE06, relaxed": 1.07}, {"member": "cell 3, site 137", "r²SCAN": 0.98, "HSE06": 0.89, "DD-PBE0": 0.57, "HISS": 0.64, "HSE06, relaxed": 0.84}, {"member": "cell 4, site 102", "note": "Its trapped form is shallow in r²SCAN.", "r²SCAN": 0.88, "HSE06": 0.79, "DD-PBE0": 0.49, "HISS": 0.56, "HSE06, relaxed": 0.75}, {"member": "cell 4, site 80", "note": "Its trapped form is shallow in r²SCAN.", "r²SCAN": 1.14, "HSE06": 0.97, "DD-PBE0": 0.66, "HISS": 0.67, "HSE06, relaxed": 0.9}, {"member": "cell 5, site 134", "note": "Its trapped form is shallow in r²SCAN.", "r²SCAN": 1.17, "HSE06": 1.01, "DD-PBE0": 0.71, "HISS": 0.68, "HSE06, relaxed": 0.95}, {"member": "cell 5, site 84", "note": "Its trapped form is shallow in r²SCAN.", "r²SCAN": 1.03, "HSE06": 0.89, "DD-PBE0": 0.59, "HISS": 0.58}, {"member": "cell 6, site 133", "note": "Its trapped form is shallow in r²SCAN.", "r²SCAN": 1.23, "HSE06": 1.13, "DD-PBE0": 0.83, "HISS": 0.87, "HSE06, relaxed": 1.08}, {"member": "cell 6, site 95", "note": "Its trapped form is shallow in r²SCAN.", "r²SCAN": 0.73, "HSE06": 0.45, "DD-PBE0": 0.13, "HISS": -0.06, "HSE06, relaxed": 0.41}], "agreement": {"margin": 0.05, "all methods": {"on_each_member's_sign": {"agree": 11, "disagree": 1}, "on_each_pair's_order": {"agree": 40, "disagree": 11, "too_close_to_tell": 15}}, "HSE06 against r²SCAN": {"on_each_member's_sign": {"agree": 12, "disagree": 0}, "on_each_pair's_order": {"agree": 48, "disagree": 2, "too_close_to_tell": 16}, "mean_difference": -0.146, "mean_absolute_difference_as_percent_of_the_mean_size": 13.5, "mean_absolute_difference_in_changes_between_members_as_percent_of_their_mean_size": 41.8}, "DD-PBE0 against r²SCAN": {"on_each_member's_sign": {"agree": 12, "disagree": 0}, "on_each_pair's_order": {"agree": 49, "disagree": 2, "too_close_to_tell": 15}, "mean_difference": -0.454, "mean_absolute_difference_as_percent_of_the_mean_size": 42.2, "mean_absolute_difference_in_changes_between_members_as_percent_of_their_mean_size": 42.7}, "HISS against r²SCAN": {"on_each_member's_sign": {"agree": 11, "disagree": 1}, "on_each_pair's_order": {"agree": 41, "disagree": 11, "too_close_to_tell": 14}, "mean_difference": -0.453, "mean_absolute_difference_as_percent_of_the_mean_size": 42.1, "mean_absolute_difference_in_changes_between_members_as_percent_of_their_mean_size": 89.5}, "HSE06, relaxed against r²SCAN": {"on_each_member's_sign": {"agree": 11, "disagree": 0}, "on_each_pair's_order": {"agree": 40, "disagree": 2, "too_close_to_tell": 13}, "mean_difference": -0.198, "mean_absolute_difference_as_percent_of_the_mean_size": 18.3, "mean_absolute_difference_in_changes_between_members_as_percent_of_their_mean_size": 41.3}}}, {"quantity": "the level (+1/−1) from the conduction edge once each charge has made the most downhill of its lowest few hops, if any, in eV", "methods_and_checks": ["Plane-wave PAW DFT, in periodic amorphous cells of 52 to 72 metal atoms that a learned potential quenched and r²SCAN relaxed. r²SCAN found the structures, and the hybrids are single points there. DD-PBE0 has 1/ε∞ of exact exchange, and HISS is a double range-separated hybrid. \"HSE06, relaxed\" is no single point, but has each structure converged again in HSE06. At each charge DFT relaxed starting structures about the site, and for a full shell that stayed there a learned potential proposed more. The lowest form at the site was taken, which needn't be the lowest in the cell. Where hops were searched, it then settled, step by step, into any lower minimum that it reaches with its electrons kept, either over less than 0.2 eV or, if that minimum is no hop away, by a way no higher than its lowest hop. Values are for the settled form unless they say otherwise. H was searched throughout one sphere, of radius 3.5 Å about an O, so its forms lie at different places. At +1 it's a hydroxyl. At −1 it was searched as H⁻ on metal, and separately as a hydroxyl beside two electrons that metals trap within 4.2 Å of the H, and a level takes the lower of those in each method unless it says otherwise. That second search mostly began by drawing two metals together as the O between them made way, or by making room for a lone pair on any Sn, Sb or Ge. It had no learned potential, hops or settling, so how fast its form arises is unknown, and charge 0 wasn't started from it. A formation energy has the Fermi level at the conduction edge, counts O from ½O₂ and H from ½H₂ at rest, and has Kumagai and Oba's correction for a charge's images. A level (q/q′) is the Fermi level at which those charges tie. Levels are counted from the same method's conduction edge in the perfect cell, with its atoms at rest, so a negative one is in the gap and a positive one in the band. A site that has no such form, as one that traps nothing, has no value. A random sample of defects was repeated, across some tens of amorphous oxides of In or Sn with various other cations. From each method's conduction edge, 136 levels lay on average 0.53 eV higher in r²SCAN than in the RPA with G₀W₀'s edge, and 0.38 higher in HSE06 (20 and 14% of G₀W₀'s gap). DD-PBE0's and HISS's differed from the RPA's by 2 and 4% of it (root mean squares), though their gaps are 19 and 23% wider. None of those was a one-electron level, or that of a hydroxyl's own search. Shallow forms may ionise in a larger cell. Nothing that this method gives for defects in this film has been checked against measurements. Against six measured amorphous oxides with Sn or Mg, HSE06's gaps were on average 31% too narrow, and HISS's and DD-PBE0's 12 and 15% off (root mean squares). What follows is of the same method in oxides of In, Ga and Zn alone. We found no measured thermodynamic level or formation energy of this defect in an amorphous film, so those and their trends with composition are unchecked. r²SCAN and HSE06 make H a shallow donor in crystalline ZnO, In₂O₃ and β-Ga₂O₃, as H or muonium is observed to be, while DD-PBE0 and HISS put its (+1/−1) level 0.3 eV under β-Ga₂O₃'s conduction edge. In dense amorphous InGaZnO₄ each method makes the lowest H⁺ stabler than the lowest H⁻ up to the conduction edge, in all eight cells, and in HSE06 no neutral atom was stable at any of 58 sites, as measured carriers and muons imply. A hydroxyl beside two trapped electrons, which was searched after that check, is stabler than the cell's lowest H⁺ at the edge in one of them in DD-PBE0 and HISS, and in none in r²SCAN or HSE06. With no bar set, H⁻'s filled level there (at the 50 or so sites where it stood out from the valence band) was on average 27% shallower in HSE06 than a measured state that grows with H but may be OH's, and 3 to 6% deeper in HISS and DD-PBE0. Five of hydrogen's harmonic wavenumbers in crystalline ZnO and In₂O₃ were 5.3% from measured ones in r²SCAN (root mean square, with the stretches' anharmonicity taken out), which just misses our bar of 5%. HSE06's gap of amorphous InGaZnO₄ is 21% under measured ones, and DD-PBE0's and HISS's are 8 to 9% over."], "members": [{"member": "cell 1, site 136", "note": "Its trapped form is shallow in r²SCAN.", "r²SCAN": 1.07, "HSE06": 0.98, "DD-PBE0": 0.67, "HISS": 0.76, "HSE06, relaxed": 0.91}, {"member": "cell 1, site 144", "note": "Its trapped form is shallow in r²SCAN.", "r²SCAN": 1.2, "HSE06": 1.13, "DD-PBE0": 0.82, "HISS": 0.91, "HSE06, relaxed": 1.07}, {"member": "cell 2, site 64", "note": "Its trapped form is shallow in r²SCAN.", "r²SCAN": 1.31, "HSE06": 0.99, "DD-PBE0": 0.68, "HISS": 0.51, "HSE06, relaxed": 0.95}, {"member": "cell 2, site 89", "r²SCAN": 1.13, "HSE06": 1.04, "DD-PBE0": 0.73, "HISS": 0.77, "HSE06, relaxed": 1.0}, {"member": "cell 3, site 122", "note": "Its trapped form is shallow in r²SCAN.", "r²SCAN": 1.27, "HSE06": 1.11, "DD-PBE0": 0.8, "HISS": 0.8, "HSE06, relaxed": 1.07}, {"member": "cell 3, site 137", "r²SCAN": 0.98, "HSE06": 0.89, "DD-PBE0": 0.57, "HISS": 0.64, "HSE06, relaxed": 0.84}, {"member": "cell 4, site 102", "note": "Its trapped form is shallow in r²SCAN.", "r²SCAN": 0.88, "HSE06": 0.79, "DD-PBE0": 0.49, "HISS": 0.56, "HSE06, relaxed": 0.75}, {"member": "cell 4, site 80", "note": "Its trapped form is shallow in r²SCAN.", "r²SCAN": 1.14, "HSE06": 0.97, "DD-PBE0": 0.66, "HISS": 0.67, "HSE06, relaxed": 0.9}, {"member": "cell 5, site 134", "note": "Its trapped form is shallow in r²SCAN.", "r²SCAN": 1.17, "HSE06": 1.01, "DD-PBE0": 0.71, "HISS": 0.68, "HSE06, relaxed": 0.95}, {"member": "cell 5, site 84", "note": "Its trapped form is shallow in r²SCAN.", "r²SCAN": 1.03, "HSE06": 0.89, "DD-PBE0": 0.59, "HISS": 0.58}, {"member": "cell 6, site 133", "note": "Its trapped form is shallow in r²SCAN.", "r²SCAN": 1.23, "HSE06": 1.13, "DD-PBE0": 0.83, "HISS": 0.87, "HSE06, relaxed": 1.08}, {"member": "cell 6, site 95", "note": "Its trapped form is shallow in r²SCAN.", "r²SCAN": 0.98, "HSE06": 0.69, "DD-PBE0": 0.37, "HISS": 0.19, "HSE06, relaxed": 0.67}], "agreement": {"margin": 0.05, "all methods": {"on_each_member's_sign": {"agree": 12, "disagree": 0}, "on_each_pair's_order": {"agree": 36, "disagree": 12, "too_close_to_tell": 18}}, "HSE06 against r²SCAN": {"on_each_member's_sign": {"agree": 12, "disagree": 0}, "on_each_pair's_order": {"agree": 45, "disagree": 3, "too_close_to_tell": 18}, "mean_difference": -0.147, "mean_absolute_difference_as_percent_of_the_mean_size": 13.2, "mean_absolute_difference_in_changes_between_members_as_percent_of_their_mean_size": 55.7}, "DD-PBE0 against r²SCAN": {"on_each_member's_sign": {"agree": 12, "disagree": 0}, "on_each_pair's_order": {"agree": 45, "disagree": 3, "too_close_to_tell": 18}, "mean_difference": -0.456, "mean_absolute_difference_as_percent_of_the_mean_size": 40.9, "mean_absolute_difference_in_changes_between_members_as_percent_of_their_mean_size": 57.1}, "HISS against r²SCAN": {"on_each_member's_sign": {"agree": 12, "disagree": 0}, "on_each_pair's_order": {"agree": 36, "disagree": 12, "too_close_to_tell": 18}, "mean_difference": -0.454, "mean_absolute_difference_as_percent_of_the_mean_size": 40.7, "mean_absolute_difference_in_changes_between_members_as_percent_of_their_mean_size": 118.9}, "HSE06, relaxed against r²SCAN": {"on_each_member's_sign": {"agree": 11, "disagree": 0}, "on_each_pair's_order": {"agree": 37, "disagree": 3, "too_close_to_tell": 15}, "mean_difference": -0.197, "mean_absolute_difference_as_percent_of_the_mean_size": 17.6, "mean_absolute_difference_in_changes_between_members_as_percent_of_their_mean_size": 55.3}}}, {"quantity": "the formation energy at charge +1, in eV", "methods_and_checks": ["Plane-wave PAW DFT, in periodic amorphous cells of 52 to 72 metal atoms that a learned potential quenched and r²SCAN relaxed. r²SCAN found the structures, and the hybrids are single points there. DD-PBE0 has 1/ε∞ of exact exchange, and HISS is a double range-separated hybrid. \"HSE06, relaxed\" is no single point, but has each structure converged again in HSE06. At each charge DFT relaxed starting structures about the site, and for a full shell that stayed there a learned potential proposed more. The lowest form at the site was taken, which needn't be the lowest in the cell. Where hops were searched, it then settled, step by step, into any lower minimum that it reaches with its electrons kept, either over less than 0.2 eV or, if that minimum is no hop away, by a way no higher than its lowest hop. Values are for the settled form unless they say otherwise. H was searched throughout one sphere, of radius 3.5 Å about an O, so its forms lie at different places. At +1 it's a hydroxyl. At −1 it was searched as H⁻ on metal, and separately as a hydroxyl beside two electrons that metals trap within 4.2 Å of the H, and a level takes the lower of those in each method unless it says otherwise. That second search mostly began by drawing two metals together as the O between them made way, or by making room for a lone pair on any Sn, Sb or Ge. It had no learned potential, hops or settling, so how fast its form arises is unknown, and charge 0 wasn't started from it. A formation energy has the Fermi level at the conduction edge, counts O from ½O₂ and H from ½H₂ at rest, and has Kumagai and Oba's correction for a charge's images. A level (q/q′) is the Fermi level at which those charges tie. Levels are counted from the same method's conduction edge in the perfect cell, with its atoms at rest, so a negative one is in the gap and a positive one in the band. A site that has no such form, as one that traps nothing, has no value. A random sample of defects was repeated, across some tens of amorphous oxides of In or Sn with various other cations. From each method's conduction edge, 136 levels lay on average 0.53 eV higher in r²SCAN than in the RPA with G₀W₀'s edge, and 0.38 higher in HSE06 (20 and 14% of G₀W₀'s gap). DD-PBE0's and HISS's differed from the RPA's by 2 and 4% of it (root mean squares), though their gaps are 19 and 23% wider. None of those was a one-electron level, or that of a hydroxyl's own search. Shallow forms may ionise in a larger cell. Nothing that this method gives for defects in this film has been checked against measurements. Against six measured amorphous oxides with Sn or Mg, HSE06's gaps were on average 31% too narrow, and HISS's and DD-PBE0's 12 and 15% off (root mean squares). What follows is of the same method in oxides of In, Ga and Zn alone. We found no measured thermodynamic level or formation energy of this defect in an amorphous film, so those and their trends with composition are unchecked. r²SCAN and HSE06 make H a shallow donor in crystalline ZnO, In₂O₃ and β-Ga₂O₃, as H or muonium is observed to be, while DD-PBE0 and HISS put its (+1/−1) level 0.3 eV under β-Ga₂O₃'s conduction edge. In dense amorphous InGaZnO₄ each method makes the lowest H⁺ stabler than the lowest H⁻ up to the conduction edge, in all eight cells, and in HSE06 no neutral atom was stable at any of 58 sites, as measured carriers and muons imply. A hydroxyl beside two trapped electrons, which was searched after that check, is stabler than the cell's lowest H⁺ at the edge in one of them in DD-PBE0 and HISS, and in none in r²SCAN or HSE06. With no bar set, H⁻'s filled level there (at the 50 or so sites where it stood out from the valence band) was on average 27% shallower in HSE06 than a measured state that grows with H but may be OH's, and 3 to 6% deeper in HISS and DD-PBE0. Five of hydrogen's harmonic wavenumbers in crystalline ZnO and In₂O₃ were 5.3% from measured ones in r²SCAN (root mean square, with the stretches' anharmonicity taken out), which just misses our bar of 5%. HSE06's gap of amorphous InGaZnO₄ is 21% under measured ones, and DD-PBE0's and HISS's are 8 to 9% over."], "members": [{"member": "cell 1, site 136", "note": "Its own metals are In2.", "r²SCAN": -1.4, "HSE06": -1.45, "DD-PBE0": -1.14, "HISS": -1.25, "HSE06, relaxed": -1.38}, {"member": "cell 1, site 144", "note": "Its own metals are In2.", "r²SCAN": -1.75, "HSE06": -1.6, "DD-PBE0": -1.3, "HISS": -1.26, "HSE06, relaxed": -1.52}, {"member": "cell 2, site 64", "note": "Its own metals are In2Sn.", "r²SCAN": -1.86, "HSE06": -1.74, "DD-PBE0": -1.44, "HISS": -1.41, "HSE06, relaxed": -1.69}, {"member": "cell 2, site 89", "note": "Its own metals are In3.", "r²SCAN": -1.13, "HSE06": -1.07, "DD-PBE0": -0.76, "HISS": -0.73, "HSE06, relaxed": -1.02}, {"member": "cell 3, site 122", "note": "Its own metals are InSn.", "r²SCAN": -1.55, "HSE06": -1.46, "DD-PBE0": -1.15, "HISS": -1.16, "HSE06, relaxed": -1.42}, {"member": "cell 3, site 137", "note": "Its own metals are In2.", "r²SCAN": -1.4, "HSE06": -1.31, "DD-PBE0": -1.0, "HISS": -0.98, "HSE06, relaxed": -1.25}, {"member": "cell 4, site 102", "note": "Its own metals are In2Sn.", "r²SCAN": -1.25, "HSE06": -1.09, "DD-PBE0": -0.78, "HISS": -0.67, "HSE06, relaxed": -1.03}, {"member": "cell 4, site 80", "note": "Its own metals are In2Sn.", "r²SCAN": -1.46, "HSE06": -1.38, "DD-PBE0": -1.07, "HISS": -1.07, "HSE06, relaxed": -1.32}, {"member": "cell 5, site 134", "note": "Its own metals are In2Sn.", "r²SCAN": -1.52, "HSE06": -1.42, "DD-PBE0": -1.12, "HISS": -1.09, "HSE06, relaxed": -1.38}, {"member": "cell 5, site 84", "note": "Its own metals are In2Sn.", "r²SCAN": -1.49, "HSE06": -1.31, "DD-PBE0": -1.0, "HISS": -0.88, "HSE06, relaxed": -1.26}, {"member": "cell 6, site 133", "note": "Its own metals are InSn.", "r²SCAN": -1.6, "HSE06": -1.49, "DD-PBE0": -1.18, "HISS": -1.15, "HSE06, relaxed": -1.45}, {"member": "cell 6, site 95", "note": "Its own metals are In2Sn.", "r²SCAN": -1.21, "HSE06": -1.1, "DD-PBE0": -0.79, "HISS": -0.72, "HSE06, relaxed": -1.06}], "agreement": {"margin": 0.05, "all methods": {"on_each_member's_sign": {"agree": 12, "disagree": 0}, "on_each_pair's_order": {"agree": 50, "disagree": 7, "too_close_to_tell": 9}}, "HSE06 against r²SCAN": {"on_each_member's_sign": {"agree": 12, "disagree": 0}, "on_each_pair's_order": {"agree": 51, "disagree": 2, "too_close_to_tell": 13}, "mean_difference": 0.1, "mean_absolute_difference_as_percent_of_the_mean_size": 7.4, "mean_absolute_difference_in_changes_between_members_as_percent_of_their_mean_size": 25.1}, "DD-PBE0 against r²SCAN": {"on_each_member's_sign": {"agree": 12, "disagree": 0}, "on_each_pair's_order": {"agree": 51, "disagree": 2, "too_close_to_tell": 13}, "mean_difference": 0.407, "mean_absolute_difference_as_percent_of_the_mean_size": 27.8, "mean_absolute_difference_in_changes_between_members_as_percent_of_their_mean_size": 24.5}, "HISS against r²SCAN": {"on_each_member's_sign": {"agree": 12, "disagree": 0}, "on_each_pair's_order": {"agree": 50, "disagree": 7, "too_close_to_tell": 9}, "mean_difference": 0.438, "mean_absolute_difference_as_percent_of_the_mean_size": 29.8, "mean_absolute_difference_in_changes_between_members_as_percent_of_their_mean_size": 48.7}, "HSE06, relaxed against r²SCAN": {"on_each_member's_sign": {"agree": 12, "disagree": 0}, "on_each_pair's_order": {"agree": 53, "disagree": 2, "too_close_to_tell": 11}, "mean_difference": 0.153, "mean_absolute_difference_as_percent_of_the_mean_size": 10.4, "mean_absolute_difference_in_changes_between_members_as_percent_of_their_mean_size": 25.5}}}, {"quantity": "the formation energy at charge −1, in eV", "methods_and_checks": ["Plane-wave PAW DFT, in periodic amorphous cells of 52 to 72 metal atoms that a learned potential quenched and r²SCAN relaxed. r²SCAN found the structures, and the hybrids are single points there. DD-PBE0 has 1/ε∞ of exact exchange, and HISS is a double range-separated hybrid. \"HSE06, relaxed\" is no single point, but has each structure converged again in HSE06. At each charge DFT relaxed starting structures about the site, and for a full shell that stayed there a learned potential proposed more. The lowest form at the site was taken, which needn't be the lowest in the cell. Where hops were searched, it then settled, step by step, into any lower minimum that it reaches with its electrons kept, either over less than 0.2 eV or, if that minimum is no hop away, by a way no higher than its lowest hop. Values are for the settled form unless they say otherwise. H was searched throughout one sphere, of radius 3.5 Å about an O, so its forms lie at different places. At +1 it's a hydroxyl. At −1 it was searched as H⁻ on metal, and separately as a hydroxyl beside two electrons that metals trap within 4.2 Å of the H, and a level takes the lower of those in each method unless it says otherwise. That second search mostly began by drawing two metals together as the O between them made way, or by making room for a lone pair on any Sn, Sb or Ge. It had no learned potential, hops or settling, so how fast its form arises is unknown, and charge 0 wasn't started from it. A formation energy has the Fermi level at the conduction edge, counts O from ½O₂ and H from ½H₂ at rest, and has Kumagai and Oba's correction for a charge's images. A level (q/q′) is the Fermi level at which those charges tie. Levels are counted from the same method's conduction edge in the perfect cell, with its atoms at rest, so a negative one is in the gap and a positive one in the band. A site that has no such form, as one that traps nothing, has no value. A random sample of defects was repeated, across some tens of amorphous oxides of In or Sn with various other cations. From each method's conduction edge, 136 levels lay on average 0.53 eV higher in r²SCAN than in the RPA with G₀W₀'s edge, and 0.38 higher in HSE06 (20 and 14% of G₀W₀'s gap). DD-PBE0's and HISS's differed from the RPA's by 2 and 4% of it (root mean squares), though their gaps are 19 and 23% wider. None of those was a one-electron level, or that of a hydroxyl's own search. Shallow forms may ionise in a larger cell. Nothing that this method gives for defects in this film has been checked against measurements. Against six measured amorphous oxides with Sn or Mg, HSE06's gaps were on average 31% too narrow, and HISS's and DD-PBE0's 12 and 15% off (root mean squares). What follows is of the same method in oxides of In, Ga and Zn alone. We found no measured thermodynamic level or formation energy of this defect in an amorphous film, so those and their trends with composition are unchecked. r²SCAN and HSE06 make H a shallow donor in crystalline ZnO, In₂O₃ and β-Ga₂O₃, as H or muonium is observed to be, while DD-PBE0 and HISS put its (+1/−1) level 0.3 eV under β-Ga₂O₃'s conduction edge. In dense amorphous InGaZnO₄ each method makes the lowest H⁺ stabler than the lowest H⁻ up to the conduction edge, in all eight cells, and in HSE06 no neutral atom was stable at any of 58 sites, as measured carriers and muons imply. A hydroxyl beside two trapped electrons, which was searched after that check, is stabler than the cell's lowest H⁺ at the edge in one of them in DD-PBE0 and HISS, and in none in r²SCAN or HSE06. With no bar set, H⁻'s filled level there (at the 50 or so sites where it stood out from the valence band) was on average 27% shallower in HSE06 than a measured state that grows with H but may be OH's, and 3 to 6% deeper in HISS and DD-PBE0. Five of hydrogen's harmonic wavenumbers in crystalline ZnO and In₂O₃ were 5.3% from measured ones in r²SCAN (root mean square, with the stretches' anharmonicity taken out), which just misses our bar of 5%. HSE06's gap of amorphous InGaZnO₄ is 21% under measured ones, and DD-PBE0's and HISS's are 8 to 9% over."], "members": [{"member": "cell 1, site 136", "note": "Its trapped form is shallow in r²SCAN.", "r²SCAN": 0.74, "HSE06": 0.5, "DD-PBE0": 0.21, "HISS": 0.27, "HSE06, relaxed": 0.44}, {"member": "cell 1, site 144", "note": "Its trapped form is shallow in r²SCAN.", "r²SCAN": 0.66, "HSE06": 0.65, "DD-PBE0": 0.35, "HISS": 0.56, "HSE06, relaxed": 0.61}, {"member": "cell 2, site 64", "note": "Its trapped form is shallow in r²SCAN.", "r²SCAN": 0.75, "HSE06": 0.24, "DD-PBE0": -0.07, "HISS": -0.4, "HSE06, relaxed": 0.21}, {"member": "cell 2, site 89", "r²SCAN": 0.7, "HSE06": 0.61, "DD-PBE0": 0.3, "HISS": 0.41, "HSE06, relaxed": 0.57}, {"member": "cell 3, site 122", "note": "Its trapped form is shallow in r²SCAN.", "r²SCAN": 1.0, "HSE06": 0.76, "DD-PBE0": 0.44, "HISS": 0.44, "HSE06, relaxed": 0.72}, {"member": "cell 3, site 137", "r²SCAN": 0.55, "HSE06": 0.46, "DD-PBE0": 0.15, "HISS": 0.31, "HSE06, relaxed": 0.42}, {"member": "cell 4, site 102", "note": "Its trapped form is shallow in r²SCAN.", "r²SCAN": 0.52, "HSE06": 0.5, "DD-PBE0": 0.19, "HISS": 0.44, "HSE06, relaxed": 0.47}, {"member": "cell 4, site 80", "note": "Its trapped form is shallow in r²SCAN.", "r²SCAN": 0.82, "HSE06": 0.56, "DD-PBE0": 0.26, "HISS": 0.27, "HSE06, relaxed": 0.48}, {"member": "cell 5, site 134", "note": "Its trapped form is shallow in r²SCAN.", "r²SCAN": 0.82, "HSE06": 0.6, "DD-PBE0": 0.29, "HISS": 0.28, "HSE06, relaxed": 0.53}, {"member": "cell 5, site 84", "note": "Its trapped form is shallow in r²SCAN.", "r²SCAN": 0.57, "HSE06": 0.48, "DD-PBE0": 0.17, "HISS": 0.28}, {"member": "cell 6, site 133", "note": "Its trapped form is shallow in r²SCAN.", "r²SCAN": 0.87, "HSE06": 0.78, "DD-PBE0": 0.48, "HISS": 0.6, "HSE06, relaxed": 0.72}, {"member": "cell 6, site 95", "note": "Its trapped form is shallow in r²SCAN.", "r²SCAN": 0.25, "HSE06": -0.19, "DD-PBE0": -0.52, "HISS": -0.84, "HSE06, relaxed": -0.23}], "agreement": {"margin": 0.05, "all methods": {"on_each_member's_sign": {"agree": 10, "disagree": 2}, "on_each_pair's_order": {"agree": 30, "disagree": 14, "too_close_to_tell": 22}}, "HSE06 against r²SCAN": {"on_each_member's_sign": {"agree": 11, "disagree": 1}, "on_each_pair's_order": {"agree": 43, "disagree": 6, "too_close_to_tell": 17}, "mean_difference": -0.192, "mean_absolute_difference_as_percent_of_the_mean_size": 27.9, "mean_absolute_difference_in_changes_between_members_as_percent_of_their_mean_size": 79.5}, "DD-PBE0 against r²SCAN": {"on_each_member's_sign": {"agree": 10, "disagree": 2}, "on_each_pair's_order": {"agree": 43, "disagree": 7, "too_close_to_tell": 16}, "mean_difference": -0.5, "mean_absolute_difference_as_percent_of_the_mean_size": 72.7, "mean_absolute_difference_in_changes_between_members_as_percent_of_their_mean_size": 81.3}, "HISS against r²SCAN": {"on_each_member's_sign": {"agree": 10, "disagree": 2}, "on_each_pair's_order": {"agree": 30, "disagree": 14, "too_close_to_tell": 22}, "mean_difference": -0.469, "mean_absolute_difference_as_percent_of_the_mean_size": 68.2, "mean_absolute_difference_in_changes_between_members_as_percent_of_their_mean_size": 170.0}, "HSE06, relaxed against r²SCAN": {"on_each_member's_sign": {"agree": 10, "disagree": 1}, "on_each_pair's_order": {"agree": 34, "disagree": 7, "too_close_to_tell": 14}, "mean_difference": -0.249, "mean_absolute_difference_as_percent_of_the_mean_size": 35.7, "mean_absolute_difference_in_changes_between_members_as_percent_of_their_mean_size": 83.4}}}, {"quantity": "the level (+1/−1) from the conduction edge with H⁻ alone at −1, in eV", "methods_and_checks": ["Plane-wave PAW DFT, in periodic amorphous cells of 52 to 72 metal atoms that a learned potential quenched and r²SCAN relaxed. r²SCAN found the structures, and the hybrids are single points there. DD-PBE0 has 1/ε∞ of exact exchange, and HISS is a double range-separated hybrid. \"HSE06, relaxed\" is no single point, but has each structure converged again in HSE06. At each charge DFT relaxed starting structures about the site, and for a full shell that stayed there a learned potential proposed more. The lowest form at the site was taken, which needn't be the lowest in the cell. Where hops were searched, it then settled, step by step, into any lower minimum that it reaches with its electrons kept, either over less than 0.2 eV or, if that minimum is no hop away, by a way no higher than its lowest hop. Values are for the settled form unless they say otherwise. H was searched throughout one sphere, of radius 3.5 Å about an O, so its forms lie at different places. At +1 it's a hydroxyl. At −1 it was searched as H⁻ on metal, and separately as a hydroxyl beside two electrons that metals trap within 4.2 Å of the H, and a level takes the lower of those in each method unless it says otherwise. That second search mostly began by drawing two metals together as the O between them made way, or by making room for a lone pair on any Sn, Sb or Ge. It had no learned potential, hops or settling, so how fast its form arises is unknown, and charge 0 wasn't started from it. A formation energy has the Fermi level at the conduction edge, counts O from ½O₂ and H from ½H₂ at rest, and has Kumagai and Oba's correction for a charge's images. A level (q/q′) is the Fermi level at which those charges tie. Levels are counted from the same method's conduction edge in the perfect cell, with its atoms at rest, so a negative one is in the gap and a positive one in the band. A site that has no such form, as one that traps nothing, has no value. A random sample of defects was repeated, across some tens of amorphous oxides of In or Sn with various other cations. From each method's conduction edge, 136 levels lay on average 0.53 eV higher in r²SCAN than in the RPA with G₀W₀'s edge, and 0.38 higher in HSE06 (20 and 14% of G₀W₀'s gap). DD-PBE0's and HISS's differed from the RPA's by 2 and 4% of it (root mean squares), though their gaps are 19 and 23% wider. None of those was a one-electron level, or that of a hydroxyl's own search. Shallow forms may ionise in a larger cell. Nothing that this method gives for defects in this film has been checked against measurements. Against six measured amorphous oxides with Sn or Mg, HSE06's gaps were on average 31% too narrow, and HISS's and DD-PBE0's 12 and 15% off (root mean squares). What follows is of the same method in oxides of In, Ga and Zn alone. We found no measured thermodynamic level or formation energy of this defect in an amorphous film, so those and their trends with composition are unchecked. r²SCAN and HSE06 make H a shallow donor in crystalline ZnO, In₂O₃ and β-Ga₂O₃, as H or muonium is observed to be, while DD-PBE0 and HISS put its (+1/−1) level 0.3 eV under β-Ga₂O₃'s conduction edge. In dense amorphous InGaZnO₄ each method makes the lowest H⁺ stabler than the lowest H⁻ up to the conduction edge, in all eight cells, and in HSE06 no neutral atom was stable at any of 58 sites, as measured carriers and muons imply. A hydroxyl beside two trapped electrons, which was searched after that check, is stabler than the cell's lowest H⁺ at the edge in one of them in DD-PBE0 and HISS, and in none in r²SCAN or HSE06. With no bar set, H⁻'s filled level there (at the 50 or so sites where it stood out from the valence band) was on average 27% shallower in HSE06 than a measured state that grows with H but may be OH's, and 3 to 6% deeper in HISS and DD-PBE0. Five of hydrogen's harmonic wavenumbers in crystalline ZnO and In₂O₃ were 5.3% from measured ones in r²SCAN (root mean square, with the stretches' anharmonicity taken out), which just misses our bar of 5%. HSE06's gap of amorphous InGaZnO₄ is 21% under measured ones, and DD-PBE0's and HISS's are 8 to 9% over."], "members": [{"member": "cell 1, site 136", "r²SCAN": 1.47, "HSE06": 1.44, "DD-PBE0": 1.12, "HISS": 1.12, "HSE06, relaxed": 1.36}, {"member": "cell 1, site 144", "r²SCAN": 1.78, "HSE06": 1.69, "DD-PBE0": 1.38, "HISS": 1.39, "HSE06, relaxed": 1.61}, {"member": "cell 2, site 64", "r²SCAN": 2.0, "HSE06": 1.8, "DD-PBE0": 1.49, "HISS": 1.32, "HSE06, relaxed": 1.75}, {"member": "cell 2, site 89", "r²SCAN": 1.4, "HSE06": 1.33, "DD-PBE0": 1.02, "HISS": 0.98, "HSE06, relaxed": 1.28}, {"member": "cell 3, site 122", "r²SCAN": 1.52, "HSE06": 1.45, "DD-PBE0": 1.13, "HISS": 1.12, "HSE06, relaxed": 1.4}, {"member": "cell 3, site 137", "r²SCAN": 1.66, "HSE06": 1.48, "DD-PBE0": 1.16, "HISS": 1.03, "HSE06, relaxed": 1.43}, {"member": "cell 4, site 102", "r²SCAN": 1.49, "HSE06": 1.34, "DD-PBE0": 1.02, "HISS": 0.89, "HSE06, relaxed": 1.29}, {"member": "cell 4, site 80", "r²SCAN": 1.55, "HSE06": 1.46, "DD-PBE0": 1.15, "HISS": 1.1}, {"member": "cell 5, site 134", "r²SCAN": 2.03, "HSE06": 1.85, "DD-PBE0": 1.54, "HISS": 1.41, "HSE06, relaxed": 1.8}, {"member": "cell 5, site 84", "r²SCAN": 1.73, "HSE06": 1.62, "DD-PBE0": 1.31, "HISS": 1.27, "HSE06, relaxed": 1.57}, {"member": "cell 6, site 133", "r²SCAN": 1.53, "HSE06": 1.46, "DD-PBE0": 1.15, "HISS": 1.11, "HSE06, relaxed": 1.42}, {"member": "cell 6, site 95", "r²SCAN": 1.68, "HSE06": 1.58, "DD-PBE0": 1.26, "HISS": 1.2, "HSE06, relaxed": 1.5}], "agreement": {"margin": 0.05, "all methods": {"on_each_member's_sign": {"agree": 12, "disagree": 0}, "on_each_pair's_order": {"agree": 44, "disagree": 6, "too_close_to_tell": 16}}, "HSE06 against r²SCAN": {"on_each_member's_sign": {"agree": 12, "disagree": 0}, "on_each_pair's_order": {"agree": 48, "disagree": 0, "too_close_to_tell": 18}, "mean_difference": -0.112, "mean_absolute_difference_as_percent_of_the_mean_size": 6.8, "mean_absolute_difference_in_changes_between_members_as_percent_of_their_mean_size": 26.7}, "DD-PBE0 against r²SCAN": {"on_each_member's_sign": {"agree": 12, "disagree": 0}, "on_each_pair's_order": {"agree": 48, "disagree": 0, "too_close_to_tell": 18}, "mean_difference": -0.426, "mean_absolute_difference_as_percent_of_the_mean_size": 25.8, "mean_absolute_difference_in_changes_between_members_as_percent_of_their_mean_size": 26.7}, "HISS against r²SCAN": {"on_each_member's_sign": {"agree": 12, "disagree": 0}, "on_each_pair's_order": {"agree": 44, "disagree": 6, "too_close_to_tell": 16}, "mean_difference": -0.492, "mean_absolute_difference_as_percent_of_the_mean_size": 29.7, "mean_absolute_difference_in_changes_between_members_as_percent_of_their_mean_size": 54.9}, "HSE06, relaxed against r²SCAN": {"on_each_member's_sign": {"agree": 11, "disagree": 0}, "on_each_pair's_order": {"agree": 43, "disagree": 0, "too_close_to_tell": 12}, "mean_difference": -0.171, "mean_absolute_difference_as_percent_of_the_mean_size": 10.3, "mean_absolute_difference_in_changes_between_members_as_percent_of_their_mean_size": 25.2}}}, {"quantity": "the formation energy at charge −1 with H⁻ alone, in eV", "methods_and_checks": ["Plane-wave PAW DFT, in periodic amorphous cells of 52 to 72 metal atoms that a learned potential quenched and r²SCAN relaxed. r²SCAN found the structures, and the hybrids are single points there. DD-PBE0 has 1/ε∞ of exact exchange, and HISS is a double range-separated hybrid. \"HSE06, relaxed\" is no single point, but has each structure converged again in HSE06. At each charge DFT relaxed starting structures about the site, and for a full shell that stayed there a learned potential proposed more. The lowest form at the site was taken, which needn't be the lowest in the cell. Where hops were searched, it then settled, step by step, into any lower minimum that it reaches with its electrons kept, either over less than 0.2 eV or, if that minimum is no hop away, by a way no higher than its lowest hop. Values are for the settled form unless they say otherwise. H was searched throughout one sphere, of radius 3.5 Å about an O, so its forms lie at different places. At +1 it's a hydroxyl. At −1 it was searched as H⁻ on metal, and separately as a hydroxyl beside two electrons that metals trap within 4.2 Å of the H, and a level takes the lower of those in each method unless it says otherwise. That second search mostly began by drawing two metals together as the O between them made way, or by making room for a lone pair on any Sn, Sb or Ge. It had no learned potential, hops or settling, so how fast its form arises is unknown, and charge 0 wasn't started from it. A formation energy has the Fermi level at the conduction edge, counts O from ½O₂ and H from ½H₂ at rest, and has Kumagai and Oba's correction for a charge's images. A level (q/q′) is the Fermi level at which those charges tie. Levels are counted from the same method's conduction edge in the perfect cell, with its atoms at rest, so a negative one is in the gap and a positive one in the band. A site that has no such form, as one that traps nothing, has no value. A random sample of defects was repeated, across some tens of amorphous oxides of In or Sn with various other cations. From each method's conduction edge, 136 levels lay on average 0.53 eV higher in r²SCAN than in the RPA with G₀W₀'s edge, and 0.38 higher in HSE06 (20 and 14% of G₀W₀'s gap). DD-PBE0's and HISS's differed from the RPA's by 2 and 4% of it (root mean squares), though their gaps are 19 and 23% wider. None of those was a one-electron level, or that of a hydroxyl's own search. Shallow forms may ionise in a larger cell. Nothing that this method gives for defects in this film has been checked against measurements. Against six measured amorphous oxides with Sn or Mg, HSE06's gaps were on average 31% too narrow, and HISS's and DD-PBE0's 12 and 15% off (root mean squares). What follows is of the same method in oxides of In, Ga and Zn alone. We found no measured thermodynamic level or formation energy of this defect in an amorphous film, so those and their trends with composition are unchecked. r²SCAN and HSE06 make H a shallow donor in crystalline ZnO, In₂O₃ and β-Ga₂O₃, as H or muonium is observed to be, while DD-PBE0 and HISS put its (+1/−1) level 0.3 eV under β-Ga₂O₃'s conduction edge. In dense amorphous InGaZnO₄ each method makes the lowest H⁺ stabler than the lowest H⁻ up to the conduction edge, in all eight cells, and in HSE06 no neutral atom was stable at any of 58 sites, as measured carriers and muons imply. A hydroxyl beside two trapped electrons, which was searched after that check, is stabler than the cell's lowest H⁺ at the edge in one of them in DD-PBE0 and HISS, and in none in r²SCAN or HSE06. With no bar set, H⁻'s filled level there (at the 50 or so sites where it stood out from the valence band) was on average 27% shallower in HSE06 than a measured state that grows with H but may be OH's, and 3 to 6% deeper in HISS and DD-PBE0. Five of hydrogen's harmonic wavenumbers in crystalline ZnO and In₂O₃ were 5.3% from measured ones in r²SCAN (root mean square, with the stretches' anharmonicity taken out), which just misses our bar of 5%. HSE06's gap of amorphous InGaZnO₄ is 21% under measured ones, and DD-PBE0's and HISS's are 8 to 9% over."], "members": [{"member": "cell 1, site 136", "note": "Its own metals are InSn.", "r²SCAN": 1.53, "HSE06": 1.43, "DD-PBE0": 1.11, "HISS": 1.0, "HSE06, relaxed": 1.35}, {"member": "cell 1, site 144", "note": "Its own metals are InSn.", "r²SCAN": 1.81, "HSE06": 1.78, "DD-PBE0": 1.46, "HISS": 1.52, "HSE06, relaxed": 1.69}, {"member": "cell 2, site 64", "note": "Its own metals are InSn.", "r²SCAN": 2.14, "HSE06": 1.85, "DD-PBE0": 1.53, "HISS": 1.23, "HSE06, relaxed": 1.81}, {"member": "cell 2, site 89", "note": "Its own metals are In2.", "r²SCAN": 1.67, "HSE06": 1.6, "DD-PBE0": 1.28, "HISS": 1.23, "HSE06, relaxed": 1.55}, {"member": "cell 3, site 122", "note": "Its own metals are In2.", "r²SCAN": 1.49, "HSE06": 1.43, "DD-PBE0": 1.12, "HISS": 1.08, "HSE06, relaxed": 1.38}, {"member": "cell 3, site 137", "note": "Its own metals are In2Sn.", "r²SCAN": 1.93, "HSE06": 1.65, "DD-PBE0": 1.33, "HISS": 1.08, "HSE06, relaxed": 1.6}, {"member": "cell 4, site 102", "note": "Its own metals are InSn.", "r²SCAN": 1.72, "HSE06": 1.58, "DD-PBE0": 1.26, "HISS": 1.11, "HSE06, relaxed": 1.54}, {"member": "cell 4, site 80", "note": "Its own metals are InSn2.", "r²SCAN": 1.65, "HSE06": 1.54, "DD-PBE0": 1.22, "HISS": 1.13}, {"member": "cell 5, site 134", "note": "Its own metals are InSn.", "r²SCAN": 2.54, "HSE06": 2.28, "DD-PBE0": 1.96, "HISS": 1.73, "HSE06, relaxed": 2.22}, {"member": "cell 5, site 84", "note": "Its own metals are InSn.", "r²SCAN": 1.97, "HSE06": 1.94, "DD-PBE0": 1.62, "HISS": 1.65, "HSE06, relaxed": 1.88}, {"member": "cell 6, site 133", "note": "Its own metals are InSn.", "r²SCAN": 1.46, "HSE06": 1.43, "DD-PBE0": 1.11, "HISS": 1.07, "HSE06, relaxed": 1.38}, {"member": "cell 6, site 95", "note": "Its own metals are In2.", "r²SCAN": 2.15, "HSE06": 2.05, "DD-PBE0": 1.73, "HISS": 1.67, "HSE06, relaxed": 1.94}], "agreement": {"margin": 0.05, "all methods": {"on_each_member's_sign": {"agree": 12, "disagree": 0}, "on_each_pair's_order": {"agree": 45, "disagree": 5, "too_close_to_tell": 16}}, "HSE06 against r²SCAN": {"on_each_member's_sign": {"agree": 12, "disagree": 0}, "on_each_pair's_order": {"agree": 55, "disagree": 2, "too_close_to_tell": 9}, "mean_difference": -0.125, "mean_absolute_difference_as_percent_of_the_mean_size": 6.8, "mean_absolute_difference_in_changes_between_members_as_percent_of_their_mean_size": 29.5}, "DD-PBE0 against r²SCAN": {"on_each_member's_sign": {"agree": 12, "disagree": 0}, "on_each_pair's_order": {"agree": 55, "disagree": 2, "too_close_to_tell": 9}, "mean_difference": -0.444, "mean_absolute_difference_as_percent_of_the_mean_size": 24.2, "mean_absolute_difference_in_changes_between_members_as_percent_of_their_mean_size": 29.7}, "HISS against r²SCAN": {"on_each_member's_sign": {"agree": 12, "disagree": 0}, "on_each_pair's_order": {"agree": 45, "disagree": 5, "too_close_to_tell": 16}, "mean_difference": -0.547, "mean_absolute_difference_as_percent_of_the_mean_size": 29.7, "mean_absolute_difference_in_changes_between_members_as_percent_of_their_mean_size": 64.5}, "HSE06, relaxed against r²SCAN": {"on_each_member's_sign": {"agree": 11, "disagree": 0}, "on_each_pair's_order": {"agree": 46, "disagree": 2, "too_close_to_tell": 7}, "mean_difference": -0.188, "mean_absolute_difference_as_percent_of_the_mean_size": 10.1, "mean_absolute_difference_in_changes_between_members_as_percent_of_their_mean_size": 28.8}}}, {"quantity": "the energy at charge −1 of the hydroxyl beside trapped electrons, over H⁻'s, in eV", "methods_and_checks": ["Plane-wave PAW DFT, in periodic amorphous cells of 52 to 72 metal atoms that a learned potential quenched and r²SCAN relaxed. r²SCAN found the structures, and the hybrids are single points there. DD-PBE0 has 1/ε∞ of exact exchange, and HISS is a double range-separated hybrid. \"HSE06, relaxed\" is no single point, but has each structure converged again in HSE06. At each charge DFT relaxed starting structures about the site, and for a full shell that stayed there a learned potential proposed more. The lowest form at the site was taken, which needn't be the lowest in the cell. Where hops were searched, it then settled, step by step, into any lower minimum that it reaches with its electrons kept, either over less than 0.2 eV or, if that minimum is no hop away, by a way no higher than its lowest hop. Values are for the settled form unless they say otherwise. H was searched throughout one sphere, of radius 3.5 Å about an O, so its forms lie at different places. At +1 it's a hydroxyl. At −1 it was searched as H⁻ on metal, and separately as a hydroxyl beside two electrons that metals trap within 4.2 Å of the H, and a level takes the lower of those in each method unless it says otherwise. That second search mostly began by drawing two metals together as the O between them made way, or by making room for a lone pair on any Sn, Sb or Ge. It had no learned potential, hops or settling, so how fast its form arises is unknown, and charge 0 wasn't started from it. A formation energy has the Fermi level at the conduction edge, counts O from ½O₂ and H from ½H₂ at rest, and has Kumagai and Oba's correction for a charge's images. A level (q/q′) is the Fermi level at which those charges tie. Levels are counted from the same method's conduction edge in the perfect cell, with its atoms at rest, so a negative one is in the gap and a positive one in the band. A site that has no such form, as one that traps nothing, has no value. A random sample of defects was repeated, across some tens of amorphous oxides of In or Sn with various other cations. From each method's conduction edge, 136 levels lay on average 0.53 eV higher in r²SCAN than in the RPA with G₀W₀'s edge, and 0.38 higher in HSE06 (20 and 14% of G₀W₀'s gap). DD-PBE0's and HISS's differed from the RPA's by 2 and 4% of it (root mean squares), though their gaps are 19 and 23% wider. None of those was a one-electron level, or that of a hydroxyl's own search. Shallow forms may ionise in a larger cell. Nothing that this method gives for defects in this film has been checked against measurements. Against six measured amorphous oxides with Sn or Mg, HSE06's gaps were on average 31% too narrow, and HISS's and DD-PBE0's 12 and 15% off (root mean squares). What follows is of the same method in oxides of In, Ga and Zn alone. We found no measured thermodynamic level or formation energy of this defect in an amorphous film, so those and their trends with composition are unchecked. r²SCAN and HSE06 make H a shallow donor in crystalline ZnO, In₂O₃ and β-Ga₂O₃, as H or muonium is observed to be, while DD-PBE0 and HISS put its (+1/−1) level 0.3 eV under β-Ga₂O₃'s conduction edge. In dense amorphous InGaZnO₄ each method makes the lowest H⁺ stabler than the lowest H⁻ up to the conduction edge, in all eight cells, and in HSE06 no neutral atom was stable at any of 58 sites, as measured carriers and muons imply. A hydroxyl beside two trapped electrons, which was searched after that check, is stabler than the cell's lowest H⁺ at the edge in one of them in DD-PBE0 and HISS, and in none in r²SCAN or HSE06. With no bar set, H⁻'s filled level there (at the 50 or so sites where it stood out from the valence band) was on average 27% shallower in HSE06 than a measured state that grows with H but may be OH's, and 3 to 6% deeper in HISS and DD-PBE0. Five of hydrogen's harmonic wavenumbers in crystalline ZnO and In₂O₃ were 5.3% from measured ones in r²SCAN (root mean square, with the stretches' anharmonicity taken out), which just misses our bar of 5%. HSE06's gap of amorphous InGaZnO₄ is 21% under measured ones, and DD-PBE0's and HISS's are 8 to 9% over."], "members": [{"member": "cell 1, site 136", "note": "Its trapped form is shallow in r²SCAN.", "r²SCAN": -0.79, "HSE06": -0.92, "DD-PBE0": -0.9, "HISS": -0.72, "HSE06, relaxed": -0.92}, {"member": "cell 1, site 144", "note": "Its trapped form is shallow in r²SCAN.", "r²SCAN": -1.15, "HSE06": -1.13, "DD-PBE0": -1.11, "HISS": -0.96, "HSE06, relaxed": -1.08}, {"member": "cell 2, site 64", "note": "Its trapped form is shallow in r²SCAN.", "r²SCAN": -1.39, "HSE06": -1.61, "DD-PBE0": -1.61, "HISS": -1.62, "HSE06, relaxed": -1.6}, {"member": "cell 2, site 89", "r²SCAN": -0.97, "HSE06": -0.99, "DD-PBE0": -0.98, "HISS": -0.82, "HSE06, relaxed": -0.98}, {"member": "cell 3, site 122", "note": "Its trapped form is shallow in r²SCAN.", "r²SCAN": -0.49, "HSE06": -0.68, "DD-PBE0": -0.68, "HISS": -0.64, "HSE06, relaxed": -0.66}, {"member": "cell 3, site 137", "r²SCAN": -1.38, "HSE06": -1.18, "DD-PBE0": -1.18, "HISS": -0.77, "HSE06, relaxed": -1.19}, {"member": "cell 4, site 102", "note": "Its trapped form is shallow in r²SCAN.", "r²SCAN": -1.21, "HSE06": -1.08, "DD-PBE0": -1.07, "HISS": -0.67, "HSE06, relaxed": -1.07}, {"member": "cell 4, site 80", "note": "Its trapped form is shallow in r²SCAN.", "r²SCAN": -0.83, "HSE06": -0.98, "DD-PBE0": -0.96, "HISS": -0.85}, {"member": "cell 5, site 134", "note": "Its trapped form is shallow in r²SCAN.", "r²SCAN": -1.72, "HSE06": -1.68, "DD-PBE0": -1.67, "HISS": -1.45, "HSE06, relaxed": -1.69}, {"member": "cell 5, site 84", "note": "Its trapped form is shallow in r²SCAN.", "r²SCAN": -1.4, "HSE06": -1.46, "DD-PBE0": -1.45, "HISS": -1.38}, {"member": "cell 6, site 133", "note": "Its trapped form is shallow in r²SCAN.", "r²SCAN": -0.59, "HSE06": -0.66, "DD-PBE0": -0.63, "HISS": -0.47, "HSE06, relaxed": -0.67}, {"member": "cell 6, site 95", "note": "Its trapped form is shallow in r²SCAN.", "r²SCAN": -1.9, "HSE06": -2.24, "DD-PBE0": -2.25, "HISS": -2.52, "HSE06, relaxed": -2.17}], "agreement": {"margin": 0.05, "all methods": {"on_each_member's_sign": {"agree": 12, "disagree": 0}, "on_each_pair's_order": {"agree": 50, "disagree": 7, "too_close_to_tell": 9}}, "HSE06 against r²SCAN": {"on_each_member's_sign": {"agree": 12, "disagree": 0}, "on_each_pair's_order": {"agree": 58, "disagree": 0, "too_close_to_tell": 8}, "mean_difference": -0.0658, "mean_absolute_difference_as_percent_of_the_mean_size": 11.4, "mean_absolute_difference_in_changes_between_members_as_percent_of_their_mean_size": 34.9}, "DD-PBE0 against r²SCAN": {"on_each_member's_sign": {"agree": 12, "disagree": 0}, "on_each_pair's_order": {"agree": 59, "disagree": 0, "too_close_to_tell": 7}, "mean_difference": -0.0558, "mean_absolute_difference_as_percent_of_the_mean_size": 11.1, "mean_absolute_difference_in_changes_between_members_as_percent_of_their_mean_size": 35.6}, "HISS against r²SCAN": {"on_each_member's_sign": {"agree": 12, "disagree": 0}, "on_each_pair's_order": {"agree": 50, "disagree": 7, "too_close_to_tell": 9}, "mean_difference": 0.0792, "mean_absolute_difference_as_percent_of_the_mean_size": 21.6, "mean_absolute_difference_in_changes_between_members_as_percent_of_their_mean_size": 73.1}, "HSE06, relaxed against r²SCAN": {"on_each_member's_sign": {"agree": 10, "disagree": 0}, "on_each_pair's_order": {"agree": 42, "disagree": 0, "too_close_to_tell": 3}, "mean_difference": -0.044, "mean_absolute_difference_as_percent_of_the_mean_size": 11.2, "mean_absolute_difference_in_changes_between_members_as_percent_of_their_mean_size": 33.5}}}, {"quantity": "the barrier of the lowest hop found at charge +1 (the proton moves to another O), in eV", "methods_and_checks": ["Plane-wave PAW DFT, in periodic amorphous cells of 52 to 72 metal atoms that a learned potential quenched and r²SCAN relaxed. r²SCAN found the structures, and the hybrids are single points there. DD-PBE0 has 1/ε∞ of exact exchange, and HISS is a double range-separated hybrid. \"HSE06, relaxed\" is no single point, but has each structure converged again in HSE06. At each charge DFT relaxed starting structures about the site, and for a full shell that stayed there a learned potential proposed more. The lowest form at the site was taken, which needn't be the lowest in the cell. Where hops were searched, it then settled, step by step, into any lower minimum that it reaches with its electrons kept, either over less than 0.2 eV or, if that minimum is no hop away, by a way no higher than its lowest hop. Values are for the settled form unless they say otherwise. H was searched throughout one sphere, of radius 3.5 Å about an O, so its forms lie at different places. At +1 it's a hydroxyl. At −1 it was searched as H⁻ on metal, and separately as a hydroxyl beside two electrons that metals trap within 4.2 Å of the H, and a level takes the lower of those in each method unless it says otherwise. That second search mostly began by drawing two metals together as the O between them made way, or by making room for a lone pair on any Sn, Sb or Ge. It had no learned potential, hops or settling, so how fast its form arises is unknown, and charge 0 wasn't started from it. A hop moves an O or H by over 1.5 Å to another site, or changes what an H is bonded to. It keeps any trapped electrons at every minimum and saddle on its way, and in r²SCAN has a barrier back of at least 0.15 eV. Its barrier is r²SCAN's highest saddle over the start, with no zero-point energy or correction for images. Where it has several, those within 0.1 eV of that one were tested too, and some lower ones, as where its prefactor is large. Its rate adds the waiting time over any of them that lengthens the wait by a quarter or more in some method. An untested one may still be the slowest. A rate is along that one way, and counts no time in any minimum but the start. A hop's end may fall further. A single hop may be undone, so these aren't the activation energies of diffusion. A hop is a site's lowest of its sort in r²SCAN, even where the defect would sooner ionise. A site has no value where none of that sort was converged, and may have none where its search suggests a lower one, so those that have one needn't be typical. Nor has it one in a method in which the hop is shallow, with a filled level at its start or a counted saddle over the conduction edge or within 0.3 eV of it. A random sample of defects was repeated, across some tens of amorphous oxides of In or Sn with various other cations. Against the RPA at the same structures, 227 barriers differed by 14% of their mean in r²SCAN, 8% in HSE06, 7% in DD-PBE0 and 18% in HISS (root mean squares). On average r²SCAN's were 7% lower, and HISS's 7% higher. The following tests are of the same methods in amorphous In–Ga–Zn oxides, and not in this film. Converged again in cells eight times as large, in r²SCAN at the lower cutoff, 61 barriers moved by 0.10 eV (root mean square; 12% of their mean), and most where the defect rearranges the film widely. Nine more had saddles whose filled level lay over r²SCAN's conduction edge or within 0.3 eV of it, and at least four of those ionised. Even with their electrons kept at the defect, the nine fell by 25% on average (17% in HSE06 at those structures), and two by over 75%. Nothing that this method gives for defects in this film has been checked against measurements. Against six measured amorphous oxides with Sn or Mg, HSE06's gaps were on average 31% too narrow, and HISS's and DD-PBE0's 12 and 15% off (root mean squares). What follows is of the same method in oxides of In, Ga and Zn alone. We found no measurement of single hops in a film, or of H⁻'s, so only H⁺'s long-range diffusion was tested. For H⁺ in crystalline In₂O₃, HSE06's diffusivity at 450 °C was 6 times the measured one, within our bar of 30 times, but its activation energy was 44% (0.21 eV) too high, which misses our bar of 25%. In amorphous InGaZnO₄, HSE06's diffusivity (a geometric mean of eight cells) was off from four measured ones by a factor of 12 (from the logarithms' root mean square), within the bar of 30, being about 12 times too low at 100 °C and 19 times too high at 400. Its activation energy was 54% (0.44 eV) over the slope through those four, which misses the bar of 25%, and the other methods' were 46 to 68% over. The search was widened after the first comparison, in which HSE06 had a factor of 14 and 61%. The four are from one study, by way of a later paper's figure, of films rich in H whose ratio we took to be 1:1:1, and don't lie on one line: deuterium's slope up to 200 °C is 0.89 eV, and H's from 300 °C is 1.29. In crystalline ZnO, where we set no bar as measured slopes disagree, HSE06's diffusivity at 300 °C was about 85 times two measured ones, which traps may lower. Models of films' anneals and transistors' drift that were built on like calculations have missed their tests against measurements."], "members": [{"member": "cell 1, site 136", "note": "Its own metals are In2.", "r²SCAN": 0.95, "HSE06": 1.12, "DD-PBE0": 1.13, "HISS": 1.37, "HSE06, relaxed": 1.15}, {"member": "cell 2, site 64", "note": "Its own metals are In2Sn.", "r²SCAN": 0.45, "HSE06": 0.55, "DD-PBE0": 0.55, "HISS": 0.69, "HSE06, relaxed": 0.56}, {"member": "cell 2, site 89", "note": "Its own metals are In3.", "r²SCAN": 0.46, "HSE06": 0.47, "DD-PBE0": 0.47, "HISS": 0.5, "HSE06, relaxed": 0.47}, {"member": "cell 3, site 122", "note": "Its own metals are InSn.", "r²SCAN": 1.12, "HSE06": 1.19, "DD-PBE0": 1.2, "HISS": 1.32, "HSE06, relaxed": 1.18}, {"member": "cell 3, site 137", "note": "Its own metals are In2.", "r²SCAN": 0.98, "HSE06": 0.96, "DD-PBE0": 0.96, "HISS": 0.94, "HSE06, relaxed": 0.96}, {"member": "cell 4, site 102", "note": "Its own metals are In2Sn.", "r²SCAN": 0.33, "HSE06": 0.29, "DD-PBE0": 0.29, "HISS": 0.24, "HSE06, relaxed": 0.29}, {"member": "cell 4, site 80", "note": "Its own metals are In2Sn.", "r²SCAN": 0.97, "HSE06": 1.04, "DD-PBE0": 1.05, "HISS": 1.15}, {"member": "cell 5, site 134", "note": "Its own metals are In2Sn.", "r²SCAN": 0.92, "HSE06": 0.9, "DD-PBE0": 0.91, "HISS": 0.91, "HSE06, relaxed": 0.92}, {"member": "cell 5, site 84", "note": "Its own metals are In2Sn.", "r²SCAN": 0.28, "HSE06": 0.24, "DD-PBE0": 0.25, "HISS": 0.25, "HSE06, relaxed": 0.23}, {"member": "cell 6, site 133", "note": "Its own metals are InSn.", "r²SCAN": 0.77, "HSE06": 0.83, "DD-PBE0": 0.83, "HISS": 0.94, "HSE06, relaxed": 0.88}], "agreement": {"margin": 0.05, "all methods": {"on_each_member's_sign": {"agree": 10, "disagree": 0}, "on_each_pair's_order": {"agree": 34, "disagree": 0, "too_close_to_tell": 11}}, "HSE06 against r²SCAN": {"on_each_member's_sign": {"agree": 10, "disagree": 0}, "on_each_pair's_order": {"agree": 38, "disagree": 0, "too_close_to_tell": 7}, "mean_difference": 0.036, "mean_absolute_difference_as_percent_of_the_mean_size": 8.3, "mean_absolute_difference_in_changes_between_members_as_percent_of_their_mean_size": 22.3}, "DD-PBE0 against r²SCAN": {"on_each_member's_sign": {"agree": 10, "disagree": 0}, "on_each_pair's_order": {"agree": 37, "disagree": 0, "too_close_to_tell": 8}, "mean_difference": 0.041, "mean_absolute_difference_as_percent_of_the_mean_size": 8.4, "mean_absolute_difference_in_changes_between_members_as_percent_of_their_mean_size": 22.7}, "HISS against r²SCAN": {"on_each_member's_sign": {"agree": 10, "disagree": 0}, "on_each_pair's_order": {"agree": 34, "disagree": 0, "too_close_to_tell": 11}, "mean_difference": 0.108, "mean_absolute_difference_as_percent_of_the_mean_size": 19.6, "mean_absolute_difference_in_changes_between_members_as_percent_of_their_mean_size": 51.4}, "HSE06, relaxed against r²SCAN": {"on_each_member's_sign": {"agree": 9, "disagree": 0}, "on_each_pair's_order": {"agree": 29, "disagree": 0, "too_close_to_tell": 7}, "mean_difference": 0.0422, "mean_absolute_difference_as_percent_of_the_mean_size": 9.6, "mean_absolute_difference_in_changes_between_members_as_percent_of_their_mean_size": 26.1}}}, {"quantity": "the barrier of the lowest hop found at charge −1 (H moves among the metals), in eV", "methods_and_checks": ["Plane-wave PAW DFT, in periodic amorphous cells of 52 to 72 metal atoms that a learned potential quenched and r²SCAN relaxed. r²SCAN found the structures, and the hybrids are single points there. DD-PBE0 has 1/ε∞ of exact exchange, and HISS is a double range-separated hybrid. \"HSE06, relaxed\" is no single point, but has each structure converged again in HSE06. At each charge DFT relaxed starting structures about the site, and for a full shell that stayed there a learned potential proposed more. The lowest form at the site was taken, which needn't be the lowest in the cell. Where hops were searched, it then settled, step by step, into any lower minimum that it reaches with its electrons kept, either over less than 0.2 eV or, if that minimum is no hop away, by a way no higher than its lowest hop. Values are for the settled form unless they say otherwise. H was searched throughout one sphere, of radius 3.5 Å about an O, so its forms lie at different places. At +1 it's a hydroxyl. At −1 it was searched as H⁻ on metal, and separately as a hydroxyl beside two electrons that metals trap within 4.2 Å of the H, and a level takes the lower of those in each method unless it says otherwise. That second search mostly began by drawing two metals together as the O between them made way, or by making room for a lone pair on any Sn, Sb or Ge. It had no learned potential, hops or settling, so how fast its form arises is unknown, and charge 0 wasn't started from it. A hop moves an O or H by over 1.5 Å to another site, or changes what an H is bonded to. It keeps any trapped electrons at every minimum and saddle on its way, and in r²SCAN has a barrier back of at least 0.15 eV. Its barrier is r²SCAN's highest saddle over the start, with no zero-point energy or correction for images. Where it has several, those within 0.1 eV of that one were tested too, and some lower ones, as where its prefactor is large. Its rate adds the waiting time over any of them that lengthens the wait by a quarter or more in some method. An untested one may still be the slowest. A rate is along that one way, and counts no time in any minimum but the start. A hop's end may fall further. A single hop may be undone, so these aren't the activation energies of diffusion. A hop is a site's lowest of its sort in r²SCAN, even where the defect would sooner ionise. A site has no value where none of that sort was converged, and may have none where its search suggests a lower one, so those that have one needn't be typical. Nor has it one in a method in which the hop is shallow, with a filled level at its start or a counted saddle over the conduction edge or within 0.3 eV of it. A random sample of defects was repeated, across some tens of amorphous oxides of In or Sn with various other cations. Against the RPA at the same structures, 227 barriers differed by 14% of their mean in r²SCAN, 8% in HSE06, 7% in DD-PBE0 and 18% in HISS (root mean squares). On average r²SCAN's were 7% lower, and HISS's 7% higher. The following tests are of the same methods in amorphous In–Ga–Zn oxides, and not in this film. Converged again in cells eight times as large, in r²SCAN at the lower cutoff, 61 barriers moved by 0.10 eV (root mean square; 12% of their mean), and most where the defect rearranges the film widely. Nine more had saddles whose filled level lay over r²SCAN's conduction edge or within 0.3 eV of it, and at least four of those ionised. Even with their electrons kept at the defect, the nine fell by 25% on average (17% in HSE06 at those structures), and two by over 75%. Nothing that this method gives for defects in this film has been checked against measurements. Against six measured amorphous oxides with Sn or Mg, HSE06's gaps were on average 31% too narrow, and HISS's and DD-PBE0's 12 and 15% off (root mean squares). What follows is of the same method in oxides of In, Ga and Zn alone. We found no measurement of single hops in a film, or of H⁻'s, so only H⁺'s long-range diffusion was tested. For H⁺ in crystalline In₂O₃, HSE06's diffusivity at 450 °C was 6 times the measured one, within our bar of 30 times, but its activation energy was 44% (0.21 eV) too high, which misses our bar of 25%. In amorphous InGaZnO₄, HSE06's diffusivity (a geometric mean of eight cells) was off from four measured ones by a factor of 12 (from the logarithms' root mean square), within the bar of 30, being about 12 times too low at 100 °C and 19 times too high at 400. Its activation energy was 54% (0.44 eV) over the slope through those four, which misses the bar of 25%, and the other methods' were 46 to 68% over. The search was widened after the first comparison, in which HSE06 had a factor of 14 and 61%. The four are from one study, by way of a later paper's figure, of films rich in H whose ratio we took to be 1:1:1, and don't lie on one line: deuterium's slope up to 200 °C is 0.89 eV, and H's from 300 °C is 1.29. In crystalline ZnO, where we set no bar as measured slopes disagree, HSE06's diffusivity at 300 °C was about 85 times two measured ones, which traps may lower. Models of films' anneals and transistors' drift that were built on like calculations have missed their tests against measurements."], "members": [{"member": "cell 1, site 136", "note": "Its own metals are InSn. In r²SCAN it would probably ionise first.", "r²SCAN": 1.26, "HSE06": 1.26, "DD-PBE0": 1.26, "HISS": 1.38, "HSE06, relaxed": 1.27}, {"member": "cell 1, site 144", "note": "Its own metals are InSn. In r²SCAN it would probably ionise first.", "r²SCAN": 0.79, "HSE06": 0.68, "DD-PBE0": 0.68, "HISS": 0.57, "HSE06, relaxed": 0.71}, {"member": "cell 2, site 64", "note": "Its own metals are InSn. In r²SCAN it would probably ionise first.", "HSE06": 1.1, "DD-PBE0": 1.11, "HISS": 1.31, "HSE06, relaxed": 1.08}, {"member": "cell 2, site 89", "note": "Its own metals are In2.", "r²SCAN": 0.75, "HSE06": 0.73, "DD-PBE0": 0.73, "HISS": 0.74, "HSE06, relaxed": 0.72}, {"member": "cell 3, site 137", "note": "Its own metals are In2Sn.", "r²SCAN": 0.5, "HSE06": 0.54, "DD-PBE0": 0.54, "HISS": 0.59, "HSE06, relaxed": 0.54}, {"member": "cell 5, site 134", "note": "Its own metals are InSn.", "r²SCAN": 0.31, "HSE06": 0.43, "DD-PBE0": 0.43, "HISS": 0.56, "HSE06, relaxed": 0.44}, {"member": "cell 5, site 84", "note": "Its own metals are InSn.", "HSE06": 1.24, "DD-PBE0": 1.25, "HISS": 1.3, "HSE06, relaxed": 1.23}, {"member": "cell 6, site 95", "note": "Its own metals are In2. In r²SCAN it would probably ionise first.", "HSE06": 0.58, "DD-PBE0": 0.58, "HISS": 0.67, "HSE06, relaxed": 0.53}], "agreement": {"margin": 0.05, "all methods": {"on_each_member's_sign": {"agree": 8, "disagree": 0}, "on_each_pair's_order": {"agree": 20, "disagree": 1, "too_close_to_tell": 7}}, "DD-PBE0 against HSE06": {"on_each_member's_sign": {"agree": 8, "disagree": 0}, "on_each_pair's_order": {"agree": 25, "disagree": 0, "too_close_to_tell": 3}, "mean_difference": 0.0025, "mean_absolute_difference_as_percent_of_the_mean_size": 0.3, "mean_absolute_difference_in_changes_between_members_as_percent_of_their_mean_size": 1.1}, "HISS against HSE06": {"on_each_member's_sign": {"agree": 8, "disagree": 0}, "on_each_pair's_order": {"agree": 20, "disagree": 1, "too_close_to_tell": 7}, "mean_difference": 0.07, "mean_absolute_difference_as_percent_of_the_mean_size": 11.9, "mean_absolute_difference_in_changes_between_members_as_percent_of_their_mean_size": 28.2}, "HSE06, relaxed against HSE06": {"on_each_member's_sign": {"agree": 8, "disagree": 0}, "on_each_pair's_order": {"agree": 25, "disagree": 0, "too_close_to_tell": 3}, "mean_difference": -0.005, "mean_absolute_difference_as_percent_of_the_mean_size": 2.1, "mean_absolute_difference_in_changes_between_members_as_percent_of_their_mean_size": 7.1}, "r²SCAN against HSE06": {"on_each_member's_sign": {"agree": 5, "disagree": 0}, "on_each_pair's_order": {"agree": 9, "disagree": 0, "too_close_to_tell": 1}, "mean_difference": -0.006, "mean_absolute_difference_as_percent_of_the_mean_size": 8.0, "mean_absolute_difference_in_changes_between_members_as_percent_of_their_mean_size": 28.1}}}, {"quantity": "the barrier of the lowest hop found at charge −1 (from H on metal to a hydroxyl), in eV", "methods_and_checks": ["Plane-wave PAW DFT, in periodic amorphous cells of 52 to 72 metal atoms that a learned potential quenched and r²SCAN relaxed. r²SCAN found the structures, and the hybrids are single points there. DD-PBE0 has 1/ε∞ of exact exchange, and HISS is a double range-separated hybrid. \"HSE06, relaxed\" is no single point, but has each structure converged again in HSE06. At each charge DFT relaxed starting structures about the site, and for a full shell that stayed there a learned potential proposed more. The lowest form at the site was taken, which needn't be the lowest in the cell. Where hops were searched, it then settled, step by step, into any lower minimum that it reaches with its electrons kept, either over less than 0.2 eV or, if that minimum is no hop away, by a way no higher than its lowest hop. Values are for the settled form unless they say otherwise. H was searched throughout one sphere, of radius 3.5 Å about an O, so its forms lie at different places. At +1 it's a hydroxyl. At −1 it was searched as H⁻ on metal, and separately as a hydroxyl beside two electrons that metals trap within 4.2 Å of the H, and a level takes the lower of those in each method unless it says otherwise. That second search mostly began by drawing two metals together as the O between them made way, or by making room for a lone pair on any Sn, Sb or Ge. It had no learned potential, hops or settling, so how fast its form arises is unknown, and charge 0 wasn't started from it. A hop moves an O or H by over 1.5 Å to another site, or changes what an H is bonded to. It keeps any trapped electrons at every minimum and saddle on its way, and in r²SCAN has a barrier back of at least 0.15 eV. Its barrier is r²SCAN's highest saddle over the start, with no zero-point energy or correction for images. Where it has several, those within 0.1 eV of that one were tested too, and some lower ones, as where its prefactor is large. Its rate adds the waiting time over any of them that lengthens the wait by a quarter or more in some method. An untested one may still be the slowest. A rate is along that one way, and counts no time in any minimum but the start. A hop's end may fall further. A single hop may be undone, so these aren't the activation energies of diffusion. A hop is a site's lowest of its sort in r²SCAN, even where the defect would sooner ionise. A site has no value where none of that sort was converged, and may have none where its search suggests a lower one, so those that have one needn't be typical. Nor has it one in a method in which the hop is shallow, with a filled level at its start or a counted saddle over the conduction edge or within 0.3 eV of it. A random sample of defects was repeated, across some tens of amorphous oxides of In or Sn with various other cations. Against the RPA at the same structures, 227 barriers differed by 14% of their mean in r²SCAN, 8% in HSE06, 7% in DD-PBE0 and 18% in HISS (root mean squares). On average r²SCAN's were 7% lower, and HISS's 7% higher. The following tests are of the same methods in amorphous In–Ga–Zn oxides, and not in this film. Converged again in cells eight times as large, in r²SCAN at the lower cutoff, 61 barriers moved by 0.10 eV (root mean square; 12% of their mean), and most where the defect rearranges the film widely. Nine more had saddles whose filled level lay over r²SCAN's conduction edge or within 0.3 eV of it, and at least four of those ionised. Even with their electrons kept at the defect, the nine fell by 25% on average (17% in HSE06 at those structures), and two by over 75%. Nothing that this method gives for defects in this film has been checked against measurements. Against six measured amorphous oxides with Sn or Mg, HSE06's gaps were on average 31% too narrow, and HISS's and DD-PBE0's 12 and 15% off (root mean squares). What follows is of the same method in oxides of In, Ga and Zn alone. We found no measurement of single hops in a film, or of H⁻'s, so only H⁺'s long-range diffusion was tested. For H⁺ in crystalline In₂O₃, HSE06's diffusivity at 450 °C was 6 times the measured one, within our bar of 30 times, but its activation energy was 44% (0.21 eV) too high, which misses our bar of 25%. In amorphous InGaZnO₄, HSE06's diffusivity (a geometric mean of eight cells) was off from four measured ones by a factor of 12 (from the logarithms' root mean square), within the bar of 30, being about 12 times too low at 100 °C and 19 times too high at 400. Its activation energy was 54% (0.44 eV) over the slope through those four, which misses the bar of 25%, and the other methods' were 46 to 68% over. The search was widened after the first comparison, in which HSE06 had a factor of 14 and 61%. The four are from one study, by way of a later paper's figure, of films rich in H whose ratio we took to be 1:1:1, and don't lie on one line: deuterium's slope up to 200 °C is 0.89 eV, and H's from 300 °C is 1.29. In crystalline ZnO, where we set no bar as measured slopes disagree, HSE06's diffusivity at 300 °C was about 85 times two measured ones, which traps may lower. Models of films' anneals and transistors' drift that were built on like calculations have missed their tests against measurements."], "members": [{"member": "cell 2, site 89", "note": "Its own metals are In2.", "HSE06": 0.77, "DD-PBE0": 0.79, "HISS": 0.84, "HSE06, relaxed": 0.76}, {"member": "cell 5, site 84", "note": "Its own metals are InSn.", "HSE06": 0.39, "DD-PBE0": 0.4, "HISS": 0.44, "HSE06, relaxed": 0.39}], "agreement": {"margin": 0.05, "all methods": {"on_each_member's_sign": {"agree": 2, "disagree": 0}, "on_each_pair's_order": {"agree": 1, "disagree": 0}}, "DD-PBE0 against HSE06": {"on_each_member's_sign": {"agree": 2, "disagree": 0}, "on_each_pair's_order": {"agree": 1, "disagree": 0}, "mean_difference": 0.015, "mean_absolute_difference_as_percent_of_the_mean_size": 2.6, "mean_absolute_difference_in_changes_between_members_as_percent_of_their_mean_size": 2.6}, "HISS against HSE06": {"on_each_member's_sign": {"agree": 2, "disagree": 0}, "on_each_pair's_order": {"agree": 1, "disagree": 0}, "mean_difference": 0.06, "mean_absolute_difference_as_percent_of_the_mean_size": 10.3, "mean_absolute_difference_in_changes_between_members_as_percent_of_their_mean_size": 5.3}, "HSE06, relaxed against HSE06": {"on_each_member's_sign": {"agree": 2, "disagree": 0}, "on_each_pair's_order": {"agree": 1, "disagree": 0}, "mean_difference": -0.005, "mean_absolute_difference_as_percent_of_the_mean_size": 0.9, "mean_absolute_difference_in_changes_between_members_as_percent_of_their_mean_size": 2.6}}}]}